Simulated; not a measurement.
{"material": "amorphous Sb₄₀Ge₁₄Se₄₆", "family": "selector and phase-change alloys", "design": {"base": "Se", "second": "Ge", "second_percent": 14, "third": "Sb", "third_percent": 40, "fourth": null, "fourth_percent": 0}, "nominal_atomic_percent": {"Ge": 14.0, "Sb": 40.0, "Se": 46.0}, "method": "One cell of this glass, which learned potentials quenched from the melt and DFT then relaxed. One cell's values scatter about the glass's. The melts were cooled under a load, which was chosen to bring six trial glasses near their measured densities. So fast a quench leaves more disorder than a real glass has, and the composition may really crystallise or unmix. VASP then calculated the cells in r²SCAN+rVV10 at one k-point, without spin. A cell counts as relaxed if no force is over 0.15 eV/Å. A learned potential proposes how the ions follow a strain or a field, and directions in which it slides are pinned. That can leave one cell's modulus a fifth too high. The moduli are Voigt's averages, an upper bound. Neighbours are counted within 0.4 Å of the sum of their covalent radii but not across four-membered rings, and their means are over the atoms. The mean bond length averages each kind of bond's median. The formation energy is from the elements' crystals and molecules, whose runs had their own cutoff and k-meshes, with no correction. The electrons' responses are plain r²SCAN's. The spectrum is of independent electrons on a finer mesh, with the empty bands raised by HSE06's shift. Tauc's line is fitted where α is 100,000 to 400,000 per cm. The index is at 1550 nm, from that spectrum alone. The index leaves out the defects' absorption, below the Tauc gap or under 0.25 eV in r²SCAN. A nearly gapless cell's index can be a fifth from the others'.", "check_against_measurements": {"summary": "Against measurements on chalcogenide films and glasses, this method's mean error, and its root-mean-square error in a change, were: density 3% low and 4% (32 cases, and 1 with no value); Young's modulus 14% low and 20% (32 cases); index 7% high and 11% (18 cases); dielectric constant κ 4% high and 24% (8 cases, and 2 with no value); Tauc gap 22% low and 29% (27 cases). Over amorphous materials of all sorts, they were 1% high and 2% for 50 bond lengths, and 1% high and 13% for 53 coordination numbers. Between like materials the Tauc gap did no better than predicting no change. There were too few cases to judge dielectric constant κ. No formation energy or thermal conductivity was compared.", "properties": {"density": {"bar": "met", "least_change_taken_as_resolved": "10%"}, "Young's modulus": {"bar": "missed, with an error in a change of 20%, against a bar of 13% and 44% for predicting no change", "least_change_taken_as_resolved": "22%"}, "refractive index": {"bar": "missed, with an error in a change of 11%, against a bar of 3.5% and 22% for predicting no change", "least_change_taken_as_resolved": "13%"}, "mean bond length": {"bar": "missed, with an error in a change of 2.7% among films, against a bar of 2% and 22% for predicting no change", "least_change_taken_as_resolved": "4%"}, "mean coordination number": {"bar": "missed, with an error in a change of 13% (15% among films), against a bar of 10% and 69% for predicting no change", "least_change_taken_as_resolved": "17%"}}, "failed": {"Tauc gap, between like materials": "an error in a change of 29%, against a bar of 9% and 24% for predicting no change"}}, "atoms_in_the_cell": {"Ge": 14, "Sb": 40, "Se": 46}, "density_g_per_cm3": 5.164, "youngs_modulus_gpa": 23.744, "mean_coordination": 2.72, "mean_bond_length_angstrom": 2.631, "formation_energy_ev_per_atom": -0.113, "refractive_index": 3.677, "tauc_gap_ev": 0.904, "bulk_modulus_gpa": 17.647, "shear_modulus_gpa": 9.306, "hse06_gap_between_levels_at_gamma_ev": 0.983, "failures": ["It gave no response to a field. The electrons didn't reach self-consistency."], "structure_from_the_learned_potential": {"cubic_cell_side_angstrom": 14.397, "positions_angstrom": {"Ge": [[1.912, 0.592, 3.173], [6.925, 1.518, 10.344], [8.413, 4.699, 11.038], [10.911, 2.003, 13.705], [13.615, 7.221, 6.869], [10.769, 10.033, 10.154], [3.998, 13.656, 0.738], [5.458, 4.698, 8.807], [8.726, 1.904, 7.637], [11.262, 6.642, 3.832], [8.425, 4.224, 6.509], [8.004, 1.066, 13.905], [4.109, 8.45, 13.655], [0.932, 13.612, 8.147]], "Sb": [[3.048, 3.227, 5.481], [6.378, 8.158, 9.67], [0.222, 12.655, 5.721], [8.85, 9.918, 4.487], [9.602, 10.674, 1.817], [1.896, 9.214, 4.649], [11.022, 7.511, 6.344], [10.311, 1.519, 3.705], [9.009, 5.331, 3.253], [2.228, 9.592, 8.983], [3.905, 7.518, 5.817], [13.278, 4.933, 3.515], [7.942, 11.841, 8.569], [11.377, 13.709, 5.273], [12.21, 2.993, 5.439], [14.201, 2.093, 13.43], [13.084, 10.31, 3.364], [1.097, 11.968, 10.271], [2.026, 2.174, 9.478], [7.686, 13.204, 2.302], [12.69, 4.516, 9.863], [1.765, 6.82, 1.876], [5.589, 7.709, 3.401], [13.008, 9.025, 11.191], [5.184, 6.147, 12.892], [13.074, 13.119, 11.854], [5.759, 10.476, 13.103], [12.083, 10.844, 13.339], [3.014, 11.846, 5.012], [8.963, 12.341, 5.924], [0.241, 9.681, 6.931], [3.584, 13.264, 10.984], [0.22, 8.093, 14.18], [5.839, 10.539, 4.226], [8.663, 6.646, 0.68], [3.798, 3.333, 1.485], [6.683, 13.669, 4.962], [10.071, 13.311, 9.95], [4.022, 11.427, 7.664], [12.126, 6.86, 12.836]], "Se": [[2.625, 5.183, 14.396], [6.624, 0.059, 12.196], [12.42, 2.844, 0.876], [6.818, 1.169, 1.511], [14.101, 1.171, 8.838], [2.067, 8.428, 12.374], [10.02, 14.224, 14.131], [5.255, 3.185, 10.654], [8.913, 3.287, 13.763], [5.524, 9.409, 6.811], [11.588, 10.082, 5.588], [7.558, 8.887, 1.226], [9.129, 2.376, 10.3], [3.416, 11.983, 13.313], [3.111, 0.329, 7.974], [9.55, 11.213, 11.811], [10.901, 4.662, 7.011], [0.487, 5.837, 5.364], [0.001, 10.512, 0.533], [0.294, 0.79, 4.85], [7.293, 7.651, 12.07], [3.425, 8.813, 1.535], [14.027, 13.978, 14.081], [5.346, 3.536, 6.734], [1.367, 2.44, 1.775], [14.186, 6.498, 9.047], [8.005, 1.645, 4.946], [12.13, 1.901, 11.692], [11.761, 12.428, 2.695], [13.955, 5.176, 12.104], [5.587, 11.818, 1.62], [9.061, 9.378, 8.598], [4.042, 1.194, 4.127], [4.119, 6.499, 9.493], [10.784, 0.656, 7.72], [5.153, 10.327, 10.553], [11.924, 11.792, 8.947], [1.99, 12.944, 2.046], [11.641, 8.375, 2.129], [6.389, 5.335, 0.653], [6.834, 0.384, 8.25], [10.579, 5.938, 10.596], [7.559, 6.664, 4.918], [7.72, 5.519, 8.637], [2.409, 1.071, 11.807], [3.864, 4.866, 3.603]]}}, "structure_relaxed_by_dft": {"cubic_cell_side_angstrom": 14.52, "positions_angstrom": {"Ge": [[2.098, 0.543, 3.263], [6.989, 1.804, 10.548], [8.422, 5.263, 11.035], [11.123, 1.809, 13.972], [13.598, 7.17, 7.059], [10.786, 10.136, 10.45], [4.294, 14.08, 0.609], [5.51, 4.875, 8.79], [8.812, 1.932, 7.991], [11.372, 6.522, 3.785], [8.439, 3.903, 6.46], [7.958, 1.544, 14.192], [4.269, 8.731, 13.938], [0.983, 13.632, 8.19]], "Sb": [[2.965, 3.101, 5.901], [6.321, 8.334, 9.591], [0.198, 12.545, 5.848], [8.542, 9.857, 4.096], [9.494, 11.414, 1.915], [1.945, 9.111, 4.75], [11.005, 7.432, 6.296], [10.699, 1.352, 3.838], [9.239, 5.067, 2.879], [2.412, 9.623, 9.072], [4.254, 7.589, 5.666], [13.504, 4.894, 3.599], [8.017, 11.814, 8.615], [11.317, 13.649, 5.631], [12.558, 2.927, 5.502], [0.004, 1.879, 13.672], [13.044, 10.052, 3.464], [1.304, 12.02, 10.326], [1.404, 2.622, 9.559], [8.074, 13.982, 2.668], [13.344, 4.25, 10.028], [1.638, 7.039, 1.808], [5.545, 6.894, 3.081], [12.919, 8.992, 11.585], [5.122, 6.391, 12.942], [13.555, 13.129, 12.036], [5.806, 10.843, 13.162], [12.279, 11.025, 13.639], [2.894, 11.818, 5.112], [8.878, 12.159, 5.91], [0.332, 9.594, 7.053], [3.604, 13.766, 10.718], [0.301, 8.223, 14.05], [5.872, 11.055, 3.732], [8.606, 6.785, 0.593], [3.82, 3.585, 1.825], [6.519, 13.517, 5.104], [9.978, 13.38, 10.09], [4.194, 11.438, 7.637], [11.586, 6.652, 12.624]], "Se": [[2.678, 5.313, 0.131], [6.509, 0.582, 12.513], [12.706, 2.323, 1.094], [6.742, 1.841, 1.596], [14.101, 0.958, 8.813], [2.307, 8.668, 12.506], [9.738, 14.424, 14.315], [5.279, 3.451, 10.688], [9.394, 3.44, 13.779], [5.751, 9.621, 6.409], [11.629, 9.93, 5.686], [7.144, 8.614, 1.694], [9.205, 2.624, 10.37], [3.629, 12.331, 13.409], [3.176, 0.019, 8.038], [9.554, 11.385, 12.037], [10.877, 4.428, 6.821], [0.411, 5.855, 5.564], [0.014, 10.551, 0.565], [0.337, 0.56, 4.801], [7.253, 7.77, 11.992], [3.47, 8.897, 1.679], [0.247, 13.863, 14.211], [5.398, 3.713, 6.702], [1.506, 2.336, 1.797], [14.393, 6.504, 9.211], [8.423, 2.016, 4.821], [12.385, 1.476, 11.99], [11.783, 12.301, 2.835], [13.745, 5.129, 12.431], [6.246, 12.555, 1.336], [9.162, 9.431, 8.789], [4.113, 1.346, 4.32], [4.087, 6.674, 9.358], [10.807, 0.538, 7.894], [5.053, 10.511, 10.691], [11.971, 11.918, 9.269], [2.54, 13.07, 2.136], [11.657, 8.269, 2.131], [6.638, 5.119, 0.122], [6.868, 0.485, 8.588], [10.602, 6.237, 10.299], [7.608, 6.163, 4.571], [7.694, 5.848, 8.666], [2.236, 1.336, 11.698], [3.102, 4.945, 3.967]]}}, "run_times": ["melt and quench on a learned NEP in LAMMPS, and an anneal on PET-MAD-S 1.6, 6 runs (100 atoms): 788 to 822 s each on 4 vCPUs (Intel Xeon).", "r²SCAN+rVV10 relaxation in VASP, 6 runs (100 atoms): 768 to 3,646 s each on 16 vCPUs (AMD EPYC, Intel Xeon).", "r²SCAN response to a field in VASP, 2 runs (100 atoms): 4,082 to 4,621 s each on 16 vCPUs (AMD EPYC).", "r²SCAN+rVV10 force constants in VASP, 2 runs (100 atoms): 488 to 552 s each on 16 vCPUs (AMD EPYC, Intel Xeon).", "r²SCAN+rVV10 elastic constants in VASP, 6 runs (100 atoms): 1,013 to 1,482 s each on 16 vCPUs (AMD EPYC).", "HSE06 levels in VASP, 4 runs (100 atoms): 192 to 231 s each on 16 vCPUs (AMD EPYC).", "r²SCAN optical spectrum in VASP, 4 runs (100 atoms): 593 to 799 s each on 16 vCPUs (AMD EPYC).", "r²SCAN response to a field in VASP, with no result, 2 runs: 109 to 8,851 s each on 16 vCPUs (AMD EPYC)."]}